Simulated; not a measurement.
{"formula": "LaBi3", "space_group": "Cmcm", "property": "relaxed structure and formation energy", "method": {"name": "r²SCAN+rVV10", "program": "dft"}, "notes": ["A learned potential took the relaxation's first steps, and DFT finished it. No distortion of lower symmetry was looked for, except any that an order of spins or orbitals brings, so the crystal may be unstable against one.", "The hull is built from a list of measured and predicted phases of these elements, in the same method. Most of those were relaxed by a learned potential and then loosely by DFT, which in a few left the potential's cell as it was.", "Without spin–orbit coupling, which lowers free atoms of Tl, Pb, Bi and Po, the cohesive energy is too high.", "The states at the Fermi level are averaged over about 0.1 eV.", "A label such as Bi1 counts that element's sites, in the structure's order.", "The formation energy is relative to double hcp La and rhombohedral Bi."], "structure": {"cell": {"a": 4.668, "b": 23.738, "c": 4.679}, "sites": [["La", "4c", 0, 0.0726, 0.25], ["Bi", "4c", 0, 0.4462, 0.25], ["Bi", "4c", 0, 0.6822, 0.25], ["Bi", "4c", 0, 0.8177, 0.25]], "relaxed_in": "r²SCAN+rVV10", "before_relaxation": {"source": "a calculated one from the Alexandria database", "space_group": "Cmcm", "cell": {"a": 4.717, "b": 23.838, "c": 4.731}, "sites": [["La", "4c", 0, 0.0713, 0.25], ["Bi", "4c", 0, 0.446, 0.25], ["Bi", "4c", 0, 0.6808, 0.25], ["Bi", "4c", 0, 0.8189, 0.25]]}}, "values": {"formation_energy_eV_per_atom": -0.59, "energy_above_hull_meV_per_atom": 75, "cohesive_energy_eV_per_atom": 3.56, "band_gap_eV": 0.0, "states_at_fermi_level_per_eV_per_atom": 0.54, "unenhanced_sommerfeld_coefficient_mJ_per_K2_per_mol_of_atoms": 1.27, "density_g_per_cm3": 9.81, "volume_Å3_per_atom": 32.4, "magnetic_order": "none", "formation_energy_with_spin_orbit_eV_per_atom": -0.599, "band_gap_with_spin_orbit_eV": 0.0, "states_at_fermi_level_with_spin_orbit_per_eV_per_atom": 0.49, "dimensions_of_bonding": 3, "is_polar": false, "nearest_neighbours_Å": {"Bi–Bi": 3.22, "La–Bi": 3.33}, "neighbours": {"La": "10 Bi at 3.33 to 3.80 Å", "Bi1": "6 La (4 at 3.33 and 2 at 3.80 Å) and 2 Bi at 3.46 Å", "Bi2": "5 Bi (1 at 3.22 and 4 at 3.30 Å) and 2 La at 3.49 Å", "Bi3": "5 Bi (1 at 3.22 and 4 at 3.30 Å) and 2 La at 3.50 Å"}, "lowest_mixture_of_other_formulas": [{"formula": "LaBi2", "space_group": "C2/m", "share_of_atoms": 0.75, "formation_energy_eV_per_atom": -0.887, "structure_is_from": "our own calculations"}, {"formula": "Bi", "share_of_atoms": 0.25}], "energy_above_that_mixture_meV_per_atom": 75}, "notes_on_the_results": {"notes": ["The values with spin–orbit coupling rest on a further run, with no atom moved. All the others leave it out. The coupling's change in the states at the Fermi level is only rough, above all near a band's edge, since its tetrahedra aren't corrected for the bands' curvature.", "The strongest bonds, judged by their lengths, form a three-dimensional network, which would be layers without the La–Bi bonds of 3.80 Å or more.", "Another structure of this formula, one from the Materials Project in space group Pm-3m, lies 47 meV per atom below the crystal. That structure has a formation energy of −0.637 eV per atom and 30.8 Å³ per atom, and is listed with 4 atoms in its primitive cell. On its own mesh of k-points, that structure's gap is zero in r²SCAN+rVV10.", "No lower state came from starting with parallel or opposed spins."], "on_the_method": {"known_error": "On compounds with a large volume per atom in our tests, it missed measured formation enthalpies by 0.06 eV per atom and volumes by 1.7% on average. Its competing phases and elements may have used any of our builds. Put on one zero, their energies agreed within 0.13 meV per atom in nine of ten, but about one magnetic run in fifty ended in another state."}}, "run_times": {"relaxation_and_ground_state": ["The learned potential PET-MAD, first guess at the structure, which DFT may not use (8 atoms): 9 s on 4 vCPUs (Intel Xeon).", "r²SCAN+rVV10 single point, 3 runs (8 atoms): from 17 s (240 k-points, light settings) to 25 s (40 k-points, spin-polarised) on 4 vCPUs (Intel Xeon), summing to 60 s.", "r²SCAN+rVV10 single point, 8 runs: from 7 s (8 atoms, 160 k-points, spin-polarised, light settings) to 31 s (16 atoms, 120 k-points, spin-polarised, light settings) on 16 vCPUs (Intel Xeon), summing to 2.1 min.", "r²SCAN+rVV10 relaxation, 2 runs (8 atoms): 15 s (160 k-points, 6 steps) and 20 s (432 k-points, 4 steps) on 16 vCPUs (Intel Xeon).", "r²SCAN+rVV10 single point with band energies (8 atoms, 243 k-points, bands at 152 k-points): 15 s on 16 vCPUs (Intel Xeon).", "r²SCAN+rVV10 single point with density of states (8 atoms, 72 k-points, 576-point k-mesh for the density of states): 11 s on 16 vCPUs (Intel Xeon).", "r²SCAN+rVV10+SOC single point with density of states (8 atoms, 72 k-points, 576-point k-mesh for the density of states): 25 s on 16 vCPUs (Intel Xeon).", "Together these used 62 vCPU-minutes."]}}